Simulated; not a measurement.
{"formula": "Cs3(B12H12)At", "space_group": "R-3m", "property": "spin–orbit splittings at the band edges", "method": {"name": "r²SCAN with spin–orbit coupling", "program": "dft", "known_error": "In our tests on 11 semiconductors with no atom heavier than tellurium, r²SCAN's split-off energies were typically 5% under the measured ones (in Carrier and Wei, arXiv:cond-mat/0403409), while its gaps are usually too narrow, and its spin splittings have had only one test against measurement (Sakano et al., arXiv:1205.3005)."}, "notes": ["The bands, and so the gap, were made self-consistent with spin–orbit coupling, with no atom moved.", "The crystal has an inversion, which with time reversal keeps every level twofold, so no band's spins are split.", "The remaining notes are on the crystal's structure and ground state.", "Nearly all the compounds of At from which the hull is built are copies of like elements' compounds, so a missing competing phase is likelier than usual.", "Spin–orbit coupling, left out unless a result names it, is strong in At. In our r²SCAN tests it raised four astatides' formation energies by 0.2 eV per At atom, lowered KAtF₄'s by as much, and narrowed the astatides' gaps by up to 0.9 eV.", "The gap in r²SCAN is typically 20 to 30% too narrow, by our tests.", "With spin–orbit coupling a gap in r²SCAN is usually too narrow, so it needn't be nearer the real one than the gap without."], "values": {"r²SCAN_gap_without_the_coupling_eV": 4.66, "r²SCAN_gap_with_the_coupling_eV": 3.94, "valence_top_at": "Γ", "conduction_bottom_at": "Γ", "valence_spin_splitting_meV": 0, "valence_spin_splitting_coefficient_α_eV_Å": 0, "conduction_spin_splitting_meV": 0, "conduction_spin_splitting_coefficient_α_eV_Å": 0}, "structure": {"cell": {"a": 10.863, "c": 11.992}, "sites": [["Cs", "9d", 0.5, 0, 0.5], ["B", "18h", 0.0545, 0.9455, 0.3879], ["B", "18h", 0.0883, 0.9117, 0.5265], ["H", "18h", 0.0935, 0.9065, 0.3087], ["H", "18h", 0.151, 0.849, 0.5459], ["At", "3a", 0, 0, 0]], "relaxed_in": "r²SCAN", "starting_structure": "a guess, made by putting other elements into another crystal's structure, with its cell estimated from like compounds, by learned potentials and a fit to DFT's volumes"}, "ground_state": {"method": "r²SCAN", "program": "dft", "energy_above_hull_meV_per_atom": 4, "magnetic_order": "none"}, "notes_on_the_results": {"notes": ["Without the coupling, the valence edge at Γ has three levels within 43 meV. With it, the second pair of levels there lies 28 meV lower than the first, and the third 1.75 eV lower. The closest fit to one threefold level has a split-off energy of 1.73 eV. That doesn't count as a value, since without the coupling another level lies 1.00 eV lower, and the coupling here may be strong enough to mingle the two.", "Without the coupling, the conduction edge isn't a threefold level that lies clear of the other bands, so it gets no split-off energy."]}, "run_times": {"this_property": ["r²SCAN+SOC single point with band energies (28 atoms, 3×3×3 k-mesh, with a search for the band edges over many further k-points): 1.9 min on 16 vCPUs (AMD EPYC)."]}}